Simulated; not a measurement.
{"formula": "Pt7Cu3", "space_group": "C2/m", "property": "orbital make-up of the electronic states", "method": {"name": "r²SCAN, with Löwdin's projections of the states", "program": "our DFT code", "known_error": "In our tests on 61 crystals, our DFT code and VASP agreed within 0.05 eV on a centre and 1 point on a share nine times in ten, but another choice of orbitals often changes a share by 10 to 60% of itself, and typically moves a centre by 0.1 eV, or by 0.3 for an early metal's d and 0.7 for a metal's p."}, "notes": ["Our DFT code projects the states on free atoms' orbitals, made orthogonal by Löwdin's method, and our own script averages over energy, so counts and shares are approximate.", "A shell's centre is the mean energy of the middle 80% of its filled states, over all its element's atoms, and its marks are the means around their 10% and 90% points. Its count includes its share of the bonds, so a formally empty shell has one too.", "Energies are from the Fermi level, and states are counted down to −12 eV. A shell may have gaps between its marks, so its centre is a mean and needn't be a level. Weight in a distant band can pull a mark far out, and the centre too.", "Densities of states are of both spins, and are converged to about 5%, except beside narrow peaks and in dips. Those at the Fermi level are averaged over about 0.1 eV, so beside a steep edge they take in its tail.", "The rest of the states lies in shells that aren't named, such as most elements' outer s, or in no orbital, as between the atoms. Most metals' empty p shells aren't projected on, so their neighbours' counts and shares take in part of that weight.", "These states are calculated without spin–orbit coupling, which would split Pt 5d."], "structure": {"cell": {"a": 13.896, "b": 3.849, "c": 5.448, "beta": 101.78}, "sites": [["Pt", "2a", 0, 0, 0], ["Pt", "4i", 0.2005, 0, 0.6031], ["Pt", "4i", 0.3972, 0, 0.1997], ["Pt", "4i", 0.4008, 0, 0.7011], ["Cu", "2c", 0, 0, 0.5], ["Cu", "4i", 0.2014, 0, 0.0972]], "relaxed_in": "r²SCAN", "starting_structure": "a calculated one from the Alexandria database"}, "values": {"filled_shells": {"Pt 5d": {"electrons_per_atom": 9.0, "centre_eV": -3.37, "lower_mark_eV": -5.9, "upper_mark_eV": -0.7}, "Cu 3d": {"electrons_per_atom": 9.7, "centre_eV": -2.33, "lower_mark_eV": -4.1, "upper_mark_eV": -0.9}}, "states_at_the_fermi_level_per_eV_per_atom": 0.73, "mean_states_per_eV_per_atom_in_ranges_from_the_fermi_level": {"−1.5 to 0 eV": 1.43, "−0.3 to 0 eV": 0.98, "0 to 0.3 eV": 0.7, "0 to 1.5 eV": 0.44}, "shares_at_the_fermi_level_percent": {"Pt 5d": 73, "Cu 3d": 12, "the rest": 15}, "states_at_the_fermi_level_per_eV_per_atom_of_its_element": {"Pt 5d": 0.77, "Cu 3d": 0.3}}, "ground_state": {"method": "r²SCAN", "program": "our DFT code", "energy_above_hull_meV_per_atom": 19, "magnetic_order": "none"}, "notes_on_the_results": {"notes": ["Within 1.5 eV of the Fermi level the density of states, per eV and atom and averaged over about 0.1 eV, is highest (2.22) at −0.85 eV. Within 1.5 eV of the Fermi level it is lowest (0.22) at the upper end of that range."]}, "run_times": {"this_property": ["Our DFT code, r²SCAN single point with density of states (10 atoms, 700 k-points, 3,888-point k-mesh for the density of states): 77 s on 16 vCPUs (AMD EPYC)."]}}